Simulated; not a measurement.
{"formula": "CrF4", "space_group": "P4_2/mnm", "property": "electric field gradients and quadrupole couplings", "method": {"name": "r²SCAN+U+rVV10 (U = 1 eV on Cr)", "program": "dft", "known_error": "In our tests on 74 crystals, none a known magnet or with a U, 83 quadrupole couplings lay typically 10% from the measured ones, but small ones can be far off, and in four salts with nearly degenerate d orbitals Fe's Mössbauer splittings were mostly 1.6 to 3 times too large."}, "notes": ["The gradients are for atoms at rest. Vzz is the tensor's principal value of largest size. A coupling is the size of eQVzz/h, for the isotope's tabulated quadrupole moment Q (Stone, IAEA, INDC(NDS)-0833, 2021). A site's number counts its element's sites in the structure's order.", "The gradients are those of the magnetic state, whose order, uneven filling of the orbitals or slight distortion can give a site a gradient or an asymmetry that the structure's symmetry forbids. Where it makes a site's atoms differ, the largest is given. An NQR line leaves out the hyperfine field of that order, which would split it.", "The remaining notes are on the crystal's structure and ground state.", "A real form can lie above another if it is made at high pressure or temperature. DFT can also misrank two forms, as r²SCAN puts rutile above anatase, and hcp Co above bcc.", "In our tests on five chlorides and bromides, the gap in r²SCAN with a U was up to 1.5 eV too narrow. We have tested no fluoride, whose gap may be several eV too narrow.", "r²SCAN+U+rVV10 can choose the wrong magnetic order, or give one to a crystal that really has none."], "caution": "Some of these results are doubtful; see the notes after them.", "values": {"sites": {"Cr": {"Vzz_1e21_V_per_m2": -6.37, "asymmetry": 0.62, "Vzz_axis": "along c (towards a neighbouring F)", "isotope": "53Cr", "quadrupole_coupling_size_MHz": 23.1, "highest_NQR_line_MHz": 12.3}, "F1": {"Vzz_1e21_V_per_m2": -9.62, "asymmetry": 0.71}, "F2": {"Vzz_1e21_V_per_m2": 17.2, "asymmetry": 0.05}, "F3": {"Vzz_1e21_V_per_m2": -11.5, "asymmetry": 0.82}}}, "structure": {"cell": {"a": 7.936, "c": 3.78}, "sites": [["Cr", "4f", 0.1388, 0.1388, 0], ["F", "4g", 0.1029, 0.8971, 0], ["F", "4g", 0.3695, 0.6305, 0], ["F", "8i", 0.1122, 0.3511, 0]], "relaxed_in": "r²SCAN+U+rVV10 (U = 1 eV on Cr)", "starting_structure": "a calculated one from the Materials Project"}, "ground_state": {"method": "r²SCAN+U+rVV10", "program": "dft", "energy_above_hull_meV_per_atom": 10, "magnetic_order": "antiferromagnetic"}, "notes_on_the_results": {"notes": ["By Löwdin's projections, Cr's d orbitals hold 3.94 electrons, and dxy + dx²−y² − (dxz + dyz)/2 − dz² is −0.42, with z along the axis of Vzz. These counts move charge from anions to cations, so they compare only between sites with like neighbours, and to about 0.03 electron. A positive imbalance makes Vzz more positive, but uneven p orbitals, which aren't counted, often outweigh it.", "Where the asymmetry is near 1, Vzz's sign and axis say little.", "The remaining notes are on the crystal's structure and ground state.", "The crystal lies 10 meV per atom above another structure of this formula, a measured one (COD 1535142) in space group C2/c.", "The electrons with a U may settle in several states, and this is the lowest that a search found in this cell."]}, "run_times": {"this_property": ["r²SCAN+U+rVV10 single point with electric field gradients (40 atoms, 96 k-points, spin-polarised): 41 s on 16 vCPUs (AMD EPYC).", "r²SCAN+U+rVV10 single point (40 atoms, 96 k-points, spin-polarised): 70 s on 16 vCPUs (AMD EPYC).", "Together these used 30 vCPU-minutes."]}}